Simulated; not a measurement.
{"series": "Ions by the loss of X from BaX2, in the gas", "what_changes": "the ligand X", "about": "These values are gathered from the members' own records, and the series may have further members that aren't given here. A pair of members is compared in the methods that have both. The methods disagree on it if two put it in opposite orders, each by more than any stated margin, and it's otherwise too close to tell if one is within that margin. Signs are counted likewise. A percentage is null where the mean size is within the margin. Agreement between methods doesn't show that they're right.", "quantities": [{"quantity": "the threshold at 0 K of dissociative attachment, with the electron on what is lost, in eV", "methods_and_checks": ["A threshold is the least energy that an electron has to bring for the parts at rest, with no barrier or resonance calculated, and a negative one means that the step gives out energy. Single points in PySCF, in a triple-zeta basis with diffuse functions (quadruple zeta for CCSD(T)), on ωB97X-D3(BJ) structures, with a shared spin–orbit shift and, unless the value is vertical, zero-point energy. A member may never have been made. Each ion has the lowest form that any start reached. Other isomers weren't searched for, and may lie lower. Thresholds of attachment aren't checked against measurements."], "members": [{"member": "e⁻ + BaH2 → BaH + H⁻ (X = H)", "ωB97M-V": 1.78, "PBE0-D3(BJ)": 1.74, "r²SCAN-D4": 1.73, "B2GP-PLYP-D3(BJ)": 1.76, "CCSD(T)": 1.67}, {"member": "e⁻ + BaMe2 → BaMe + CH3⁻ (X = Me)", "ωB97M-V": 2.1, "PBE0-D3(BJ)": 2.04, "r²SCAN-D4": 2.03, "B2GP-PLYP-D3(BJ)": 1.96, "CCSD(T)": 1.95}, {"member": "e⁻ + BaF2 → BaF + F⁻ (X = F)", "ωB97M-V": 2.77, "PBE0-D3(BJ)": 2.67, "r²SCAN-D4": 2.78, "B2GP-PLYP-D3(BJ)": 2.6, "CCSD(T)": 2.65}, {"member": "e⁻ + BaCl2 → BaCl + Cl⁻ (X = Cl)", "ωB97M-V": 1.5, "PBE0-D3(BJ)": 1.4, "r²SCAN-D4": 1.47, "B2GP-PLYP-D3(BJ)": 1.35, "CCSD(T)": 1.41}, {"member": "e⁻ + BaI2 → BaI + I⁻ (X = I)", "PBE0-D3(BJ)": 0.79, "r²SCAN-D4": 0.83, "B2GP-PLYP-D3(BJ)": 0.73, "CCSD(T)": 0.78}, {"member": "e⁻ + Ba(OH)2 → Ba(OH) + OH⁻ (X = OH, hydroxo)", "ωB97M-V": 2.87, "PBE0-D3(BJ)": 2.76, "r²SCAN-D4": 2.82, "B2GP-PLYP-D3(BJ)": 2.7, "CCSD(T)": 2.73}]}, {"quantity": "the threshold at 0 K of dissociative ionisation, in eV", "methods_and_checks": ["A threshold is the least energy that an electron has to bring for the parts at rest, with no barrier or resonance calculated, and a negative one means that the step gives out energy. Single points in PySCF, in a triple-zeta basis with diffuse functions (quadruple zeta for CCSD(T)), on ωB97X-D3(BJ) structures, with a shared spin–orbit shift and, unless the value is vertical, zero-point energy. A member may never have been made. Each ion has the lowest form that any start reached. Other isomers weren't searched for, and may lie lower. The check that follows covers only the members that are marked as within it. On 16 measured thresholds of dissociative ionisation (of halomethanes, three hydrides and three carbonyls), ωB97M-V is off by a mean of 0.25 eV (2.1%), which passes the limit of 3% that was set beforehand, as do its trends."], "members": [{"member": "e⁻ + BaH2 → BaH⁺ + H + 2 e⁻ (X = H)", "ωB97M-V": 7.21, "PBE0-D3(BJ)": 7.12, "r²SCAN-D4": 7.14, "B2GP-PLYP-D3(BJ)": 7.03, "CCSD(T)": 7.16}, {"member": "e⁻ + BaMe2 → BaMe⁺ + CH3 + 2 e⁻ (X = Me)", "ωB97M-V": 6.69, "PBE0-D3(BJ)": 6.63, "r²SCAN-D4": 6.48, "B2GP-PLYP-D3(BJ)": 6.58, "CCSD(T)": 6.67}, {"member": "e⁻ + BaF2 → BaF⁺ + F + 2 e⁻ (X = F)", "ωB97M-V": 10.75, "PBE0-D3(BJ)": 10.68, "r²SCAN-D4": 10.76, "B2GP-PLYP-D3(BJ)": 10.74, "CCSD(T)": 10.78}, {"member": "e⁻ + BaCl2 → BaCl⁺ + Cl + 2 e⁻ (X = Cl)", "ωB97M-V": 9.96, "PBE0-D3(BJ)": 9.9, "r²SCAN-D4": 9.94, "B2GP-PLYP-D3(BJ)": 9.86, "CCSD(T)": 9.93}, {"member": "e⁻ + BaI2 → BaI⁺ + I + 2 e⁻ (X = I)", "ωB97M-V": 8.77, "PBE0-D3(BJ)": 8.79, "r²SCAN-D4": 8.8, "B2GP-PLYP-D3(BJ)": 8.68, "CCSD(T)": 8.78}, {"member": "e⁻ + Ba(OH)2 → Ba(OH)⁺ + OH + 2 e⁻ (X = OH, hydroxo)", "ωB97M-V": 8.97, "PBE0-D3(BJ)": 8.85, "r²SCAN-D4": 8.86, "B2GP-PLYP-D3(BJ)": 8.97, "CCSD(T)": 9.03}], "agreement": {"margin": 0.05, "all methods": {"on_each_member's_sign": {"agree": 6, "disagree": 0}, "on_each_pair's_order": {"agree": 15, "disagree": 0}}, "PBE0-D3(BJ) against ωB97M-V": {"on_each_member's_sign": {"agree": 6, "disagree": 0}, "on_each_pair's_order": {"agree": 15, "disagree": 0}, "mean_difference": -0.0633, "mean_absolute_difference_as_percent_of_the_mean_size": 0.8, "mean_absolute_difference_in_changes_between_members_as_percent_of_their_mean_size": 2.8}, "r²SCAN-D4 against ωB97M-V": {"on_each_member's_sign": {"agree": 6, "disagree": 0}, "on_each_pair's_order": {"agree": 15, "disagree": 0}, "mean_difference": -0.0617, "mean_absolute_difference_as_percent_of_the_mean_size": 0.9, "mean_absolute_difference_in_changes_between_members_as_percent_of_their_mean_size": 5.6}, "B2GP-PLYP-D3(BJ) against ωB97M-V": {"on_each_member's_sign": {"agree": 6, "disagree": 0}, "on_each_pair's_order": {"agree": 15, "disagree": 0}, "mean_difference": -0.0817, "mean_absolute_difference_as_percent_of_the_mean_size": 0.9, "mean_absolute_difference_in_changes_between_members_as_percent_of_their_mean_size": 4.2}, "CCSD(T) against ωB97M-V": {"on_each_member's_sign": {"agree": 6, "disagree": 0}, "on_each_pair's_order": {"agree": 15, "disagree": 0}, "mean_difference": 0.0, "mean_absolute_difference_as_percent_of_the_mean_size": 0.4, "mean_absolute_difference_in_changes_between_members_as_percent_of_their_mean_size": 2.6}}}, {"quantity": "the threshold at 0 K of dissociative attachment, with the electron on what remains, in eV", "methods_and_checks": ["A threshold is the least energy that an electron has to bring for the parts at rest, with no barrier or resonance calculated, and a negative one means that the step gives out energy. Single points in PySCF, in a triple-zeta basis with diffuse functions (quadruple zeta for CCSD(T)), on ωB97X-D3(BJ) structures, with a shared spin–orbit shift and, unless the value is vertical, zero-point energy. A member may never have been made. Each ion has the lowest form that any start reached. Other isomers weren't searched for, and may lie lower. Thresholds of attachment aren't checked against measurements."], "members": [{"member": "e⁻ + BaH2 → BaH⁻ + H (X = H)", "ωB97M-V": 1.77, "PBE0-D3(BJ)": 1.61, "r²SCAN-D4": 1.76, "B2GP-PLYP-D3(BJ)": 1.56, "CCSD(T)": 1.55}, {"member": "e⁻ + BaMe2 → BaMe⁻ + CH3 (X = Me)", "ωB97M-V": 1.35, "PBE0-D3(BJ)": 1.24, "r²SCAN-D4": 1.26, "B2GP-PLYP-D3(BJ)": 1.17, "CCSD(T)": 1.13}, {"member": "e⁻ + BaF2 → BaF⁻ + F (X = F)", "ωB97M-V": 5.32, "PBE0-D3(BJ)": 5.15, "r²SCAN-D4": 5.43, "B2GP-PLYP-D3(BJ)": 5.2, "CCSD(T)": 5.15}, {"member": "e⁻ + BaCl2 → BaCl⁻ + Cl (X = Cl)", "ωB97M-V": 4.07, "PBE0-D3(BJ)": 3.99, "r²SCAN-D4": 4.22, "B2GP-PLYP-D3(BJ)": 3.91, "CCSD(T)": 3.86}, {"member": "e⁻ + BaI2 → BaI⁻ + I (X = I)", "ωB97M-V": 2.69, "PBE0-D3(BJ)": 2.72, "r²SCAN-D4": 2.91, "B2GP-PLYP-D3(BJ)": 2.6, "CCSD(T)": 2.53}, {"member": "e⁻ + Ba(OH)2 → Ba(OH)⁻ + OH (X = OH, hydroxo)", "ωB97M-V": 3.92, "PBE0-D3(BJ)": 3.72, "r²SCAN-D4": 3.9, "B2GP-PLYP-D3(BJ)": 3.82, "CCSD(T)": 3.77}], "agreement": {"margin": 0.05, "all methods": {"on_each_member's_sign": {"agree": 6, "disagree": 0}, "on_each_pair's_order": {"agree": 15, "disagree": 0}}, "PBE0-D3(BJ) against ωB97M-V": {"on_each_member's_sign": {"agree": 6, "disagree": 0}, "on_each_pair's_order": {"agree": 15, "disagree": 0}, "mean_difference": -0.115, "mean_absolute_difference_as_percent_of_the_mean_size": 3.9, "mean_absolute_difference_in_changes_between_members_as_percent_of_their_mean_size": 5.3}, "r²SCAN-D4 against ωB97M-V": {"on_each_member's_sign": {"agree": 6, "disagree": 0}, "on_each_pair's_order": {"agree": 15, "disagree": 0}, "mean_difference": 0.06, "mean_absolute_difference_as_percent_of_the_mean_size": 3.1, "mean_absolute_difference_in_changes_between_members_as_percent_of_their_mean_size": 7.8}, "B2GP-PLYP-D3(BJ) against ωB97M-V": {"on_each_member's_sign": {"agree": 6, "disagree": 0}, "on_each_pair's_order": {"agree": 15, "disagree": 0}, "mean_difference": -0.143, "mean_absolute_difference_as_percent_of_the_mean_size": 4.5, "mean_absolute_difference_in_changes_between_members_as_percent_of_their_mean_size": 3.1}, "CCSD(T) against ωB97M-V": {"on_each_member's_sign": {"agree": 6, "disagree": 0}, "on_each_pair's_order": {"agree": 15, "disagree": 0}, "mean_difference": -0.188, "mean_absolute_difference_as_percent_of_the_mean_size": 5.9, "mean_absolute_difference_in_changes_between_members_as_percent_of_their_mean_size": 2.0}}}]}